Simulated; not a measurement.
{"formula": "Ca3Ni2Sn3", "space_group": "C2/m", "property": "Bader charges", "method": {"name": "r²SCAN, with Bader's analysis of the density", "program": "our DFT code", "known_error": "In our tests on over 100 crystals, our DFT code's and VASP's mean charges of an element differed by 0.01 e in the median, and by about 0.3 e at most, in perchlorates, where our DFT code's match a calculation with all the electrons."}, "notes": ["Sites are numbered by element in the order of the structure's list, and are given only where an element's atoms differ by 0.05 e or more.", "A Bader charge is not an oxidation state: in a salt it's usually smaller, and in an alloy it also counts how the atoms share the space.", "Our own script averages the atoms' charges, and gives any maximum of the density on a bond between two like atoms of a non-metal or metalloid to those atoms.", "Electrons between the atoms, as in an electride, count as an atom's unless the density has a maximum there.", "The values leave out spin–orbit coupling."], "structure": {"cell": {"a": 16.748, "b": 4.385, "c": 5.213, "beta": 99.95}, "sites": [["Ca", "2a", 0, 0, 0], ["Ca", "4i", 0.1584, 0, 0.5726], ["Ni", "4i", 0.2193, 0, 0.0847], ["Sn", "2d", 0, 0.5, 0.5], ["Sn", "4i", 0.3551, 0, 0.9269]], "relaxed_in": "r²SCAN", "starting_structure": "a calculated one from the Alexandria database"}, "values": {"mean_charges_e": {"Ca": 1.35, "Ni": -0.73, "Sn": -0.87}, "charges_of_unlike_sites_e": {"Sn1": -1.21, "Sn2": -0.69}, "mean_basin_volumes_Å3": {"Ca": 14.9, "Ni": 19.4, "Sn": 35.0}}, "ground_state": {"method": "r²SCAN", "program": "our DFT code", "energy_above_hull_meV_per_atom": 38, "magnetic_order": "none"}, "notes_on_the_results": {"notes": ["The remaining notes are on the crystal's structure and ground state.", "Another structure of this formula, one from Alexandria in space group Cmcm, lies 29 meV per atom below the crystal."]}, "run_times": {"this_property": ["Our DFT code, r²SCAN single point with Bader charges (8 atoms, 512 k-points): 17 s on 16 vCPUs (AMD EPYC)."]}}